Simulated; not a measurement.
{"formula": "SrIn2O4", "space_group": "Pnma", "property": "the gap in a hybrid whose share of exact exchange follows the crystal's screening", "method": {"name": "a dielectric-dependent hybrid, starting from the crystal as relaxed in r²SCAN", "program": "dft", "run_in": "DD-r²SCANH with spin–orbit coupling", "in_general": "DD-r²SCANH is r²SCAN with a share 1/ε∞ of exact exchange at every range. Elements beyond Ni bring spin–orbit coupling, except beside some lanthanides. Zero-point motion, narrowing wide gaps by up to 1 eV, is omitted. Allowing for both, over 39 solids (Riemelmoser et al., 2026, Nat. Commun. 17, 8323) its mean error was 0.1 eV for gaps under 4.5 eV and 0.4 above. HSE06 rivals it only below 2 eV. The DFT code gives the permittivity and the levels, and our own scripts find the band edges among them.", "caveats": ["This hybrid has no fitted number, but its authors chose r²SCAN as its base by agreement with measured band gaps, and this crystal may have been among those compared."]}, "notes": ["The DFT code calculated the crystal as relaxed in r²SCAN, with no atom moved, in the dielectric-dependent hybrid DD-r²SCANH, which here is r²SCAN with 23.9% exact exchange at every range."], "values": {"band_gap_by_DD-r²SCANH_in_eV": 4.49, "excess_of_the_least_direct_gap_over_the_band_gap_by_DD-r²SCANH_in_eV": 0.06, "electronic_permittivity_by_r²SCAN": 4.18}, "structure": {"cell": {"a": 9.85, "b": 3.276, "c": 11.531}, "sites": [["Sr", "4c", 0.2442, 0.25, 0.1526], ["In", "4c", 0.0695, 0.25, 0.3887], ["In", "4c", 0.0812, 0.25, 0.8939], ["O", "4c", 0.0805, 0.25, 0.5745], ["O", "4c", 0.2933, 0.25, 0.8334], ["O", "4c", 0.3792, 0.25, 0.5211], ["O", "4c", 0.4773, 0.25, 0.2828]], "relaxed_in": "r²SCAN", "starting_structure": "a measured one from the Crystallography Open Database"}, "notes_on_the_results": {"notes": ["That share is the inverse of the electronic permittivity, which by perturbation theory in r²SCAN is 4.18, the mean of the principal values 4.10, 4.15 and 4.30.", "Band gap in DD-r²SCANH, with spin–orbit coupling: 4.49 eV, indirect, from a point near k = (0, 0.19, 0.41) to Γ. The least direct gap is 4.55 eV, at Γ. Without the coupling the band gap is the same. The change that the coupling makes was found on a coarser k-mesh. Here k is in the reciprocal axes of the conventional cell."]}, "run_times": {"this_calculation": ["r²SCAN DFPT permittivity and Born charges with their ground state (28 atoms, 48 k-points, further k-points of its own for the field's response): 88 s on 16 vCPUs (AMD EPYC).", "r²SCAN-based global hybrid single point with band energies, 2 runs (28 atoms, bands at 7 k-points): 4.4 min (12 k-points) and 4.5 min (24 k-points) on 16 vCPUs.", "r²SCAN+SOC single point with band energies (28 atoms, 20 k-points, with a search for the band edges over many further k-points): 20 s on 16 vCPUs (AMD EPYC).", "r²SCAN-based global hybrid+SOC single point with band energies (28 atoms, 12 k-points, bands at 1 k-point): 7.5 min on 32 vCPUs (AMD EPYC).", "Together these used 6.9 vCPU-hours."]}}